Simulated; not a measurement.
{"series": "Permittivity and gap: anatase TiO₂ with n times 1 Y for Ti and 1 interstitial H, in the lowest arrangement found, stress-free", "what_changes": "the share", "about": "These values are gathered from the members' own records, and the series may have further members that aren't given here. A pair of members is compared in the methods that have both. The methods disagree on it if two put it in opposite orders, each by more than any stated margin, and it's otherwise too close to tell if one is within that margin. Signs are counted likewise. A percentage is null where the mean size is within the margin. Agreement between methods doesn't show that they're right.", "quantities": [{"quantity": "1000 over the mean static permittivity", "methods_and_checks": [{"for": ["n = 0"], "about": "DFT in VASP at 0 K, in small ordered cells, from structures that the learned potential PET-MAD proposed. Each functional has its own relaxations. A ferroelectric cell's permittivity is that of one frozen domain. So a dopant or strain that makes it more polar can lower it here, and yet raise it at room temperature, by bringing the Curie point nearer. No such permittivity has a check against measurements. Of the checks against measurements that bear on such cells, r²SCAN+rVV10 passed 1 and missed 2, as the members' records say."}, {"for": ["n = 1 in 16 formula units, Ti₁₅YHO₃₂", "n = 1 in 8 formula units, Ti₇YHO₁₆", "n = 2 in 8 formula units, Ti₆Y₂H₂O₁₆"], "about": "DFT in VASP at 0 K, in small ordered cells, from structures that the learned potential PET-MAD proposed. Each functional has its own relaxations. A ferroelectric cell's permittivity is that of one frozen domain. So a dopant or strain that makes it more polar can lower it here, and yet raise it at room temperature, by bringing the Curie point nearer. No such permittivity has a check against measurements. Of the checks against measurements that bear on such cells, r²SCAN+rVV10 passed 1 and missed 3, as the members' records say. It missed the check of changes with doping and alloying. A doped cell is one arrangement in one shape of cell, either of which can decide the sign of a change."}], "members": [{"member": "n = 0", "r²SCAN+rVV10": 21.0, "PBEsol": 19.3, "LDA": 22.4}, {"member": "n = 1 in 16 formula units, Ti₁₅YHO₃₂", "note": "By formal charges, its ions' shifts give a polarisation in µC/cm² of 0.2 in r²SCAN+rVV10, 0.7 in PBEsol and 1.1 in the LDA. In the LDA a direction is too flat to resolve, so the value may be as low as 0. Its own record lists a doubt.", "r²SCAN+rVV10": 22.3, "PBEsol": 20.6, "LDA": 19.9}, {"member": "n = 1 in 8 formula units, Ti₇YHO₁₆", "note": "By formal charges, its ions' shifts give a polarisation in µC/cm² of 5.8 in r²SCAN+rVV10, 5.7 in PBEsol and 5.7 in the LDA. Its own record lists a doubt.", "r²SCAN+rVV10": 17.8, "PBEsol": 16.8, "LDA": 29.6}, {"member": "n = 2 in 8 formula units, Ti₆Y₂H₂O₁₆", "note": "By formal charges, its ions' shifts give a polarisation in µC/cm² of 11.5 in r²SCAN+rVV10, 12.9 in PBEsol and 13.7 in the LDA. Its own record lists a doubt.", "r²SCAN+rVV10": 27.1, "PBEsol": 23.0, "LDA": 27.7}], "agreement": {"margin": 0.4, "all methods": {"on_each_member's_sign": {"agree": 4, "disagree": 0}, "on_each_pair's_order": {"agree": 2, "disagree": 4}}, "PBEsol against r²SCAN+rVV10": {"on_each_member's_sign": {"agree": 4, "disagree": 0}, "on_each_pair's_order": {"agree": 6, "disagree": 0}, "mean_difference": -2.12, "mean_absolute_difference_as_percent_of_the_mean_size": 9.6, "mean_absolute_difference_in_changes_between_members_as_percent_of_their_mean_size": 31.8}, "LDA against r²SCAN+rVV10": {"on_each_member's_sign": {"agree": 4, "disagree": 0}, "on_each_pair's_order": {"agree": 2, "disagree": 4}, "mean_difference": 2.85, "mean_absolute_difference_as_percent_of_the_mean_size": 18.4, "mean_absolute_difference_in_changes_between_members_as_percent_of_their_mean_size": 148.6}}}, {"quantity": "the permittivity between fields of ±1 MV/cm along the most polarisable axis", "methods_and_checks": [{"for": ["n = 0"], "about": "DFT in VASP at 0 K, in small ordered cells, from structures that the learned potential PET-MAD proposed. Each functional has its own relaxations. Of the checks against measurements that bear on such cells, r²SCAN+rVV10 passed none and missed 1, as the members' records say."}, {"for": ["n = 1 in 16 formula units, Ti₁₅YHO₃₂", "n = 1 in 8 formula units, Ti₇YHO₁₆", "n = 2 in 8 formula units, Ti₆Y₂H₂O₁₆"], "about": "DFT in VASP at 0 K, in small ordered cells, from structures that the learned potential PET-MAD proposed. Each functional has its own relaxations. Of the checks against measurements that bear on such cells, r²SCAN+rVV10 passed none and missed 1, as the members' records say. A doped cell is one arrangement in one shape of cell, either of which can decide the sign of a change."}], "members": [{"member": "n = 0", "r²SCAN+rVV10": 57.3, "PBEsol": 62.6, "LDA": 53.1}, {"member": "n = 1 in 16 formula units, Ti₁₅YHO₃₂", "note": "Its own record lists a doubt.", "r²SCAN+rVV10": 53.7, "PBEsol": 59.4, "LDA": 52.1}, {"member": "n = 1 in 8 formula units, Ti₇YHO₁₆", "note": "Its own record lists a doubt.", "r²SCAN+rVV10": 72.0, "PBEsol": 75.6, "LDA": 43.5}, {"member": "n = 2 in 8 formula units, Ti₆Y₂H₂O₁₆", "note": "Its own record lists a doubt.", "r²SCAN+rVV10": 56.1, "PBEsol": 53.5, "LDA": 42.0}], "agreement": {"margin": 1.6, "all methods": {"on_each_member's_sign": {"agree": 4, "disagree": 0}, "on_each_pair's_order": {"agree": 0, "disagree": 3, "too_close_to_tell": 3}}, "PBEsol against r²SCAN+rVV10": {"on_each_member's_sign": {"agree": 4, "disagree": 0}, "on_each_pair's_order": {"agree": 4, "disagree": 1, "too_close_to_tell": 1}, "mean_difference": 3.0, "mean_absolute_difference_as_percent_of_the_mean_size": 7.2, "mean_absolute_difference_in_changes_between_members_as_percent_of_their_mean_size": 47.4}, "LDA against r²SCAN+rVV10": {"on_each_member's_sign": {"agree": 4, "disagree": 0}, "on_each_pair's_order": {"agree": 0, "disagree": 3, "too_close_to_tell": 3}, "mean_difference": -12.1, "mean_absolute_difference_as_percent_of_the_mean_size": 20.2, "mean_absolute_difference_in_changes_between_members_as_percent_of_their_mean_size": 161.5}}}, {"quantity": "the gap, in eV", "methods_and_checks": [{"for": ["n = 0"], "about": "DFT in VASP at 0 K, in small ordered cells, from structures that the learned potential PET-MAD proposed. Each functional has its own relaxations, but for the hybrids and any G₀W₀, which are on the r²SCAN+rVV10 structures. Of the checks against measurements that bear on such cells, HSE06 passed 1 and missed none, as the members' records say."}, {"for": ["n = 1 in 16 formula units, Ti₁₅YHO₃₂", "n = 1 in 8 formula units, Ti₇YHO₁₆", "n = 2 in 8 formula units, Ti₆Y₂H₂O₁₆"], "about": "DFT in VASP at 0 K, in small ordered cells, from structures that the learned potential PET-MAD proposed. Each functional has its own relaxations, but for the hybrids and any G₀W₀, which are on the r²SCAN+rVV10 structures. Of the checks against measurements that bear on such cells, HSE06 passed 1 and missed none, as the members' records say. A doped cell is one arrangement in one shape of cell, either of which can decide the sign of a change."}], "members": [{"member": "n = 0", "r²SCAN+rVV10": 2.55, "PBEsol": 2.14, "LDA": 2.11, "HSE06": 3.69, "dielectric-dependent hybrid": 3.5, "G₀W₀": 3.91}, {"member": "n = 1 in 16 formula units, Ti₁₅YHO₃₂", "note": "Its own record lists a doubt.", "r²SCAN+rVV10": 2.57, "PBEsol": 2.19, "LDA": 2.17, "HSE06": 3.72, "dielectric-dependent hybrid": 3.62}, {"member": "n = 1 in 8 formula units, Ti₇YHO₁₆", "note": "Its own record lists a doubt.", "r²SCAN+rVV10": 2.63, "PBEsol": 2.23, "LDA": 2.3, "HSE06": 3.8, "dielectric-dependent hybrid": 3.78}, {"member": "n = 2 in 8 formula units, Ti₆Y₂H₂O₁₆", "note": "Its own record lists a doubt.", "r²SCAN+rVV10": 2.97, "PBEsol": 2.46, "LDA": 2.34, "HSE06": 4.2, "dielectric-dependent hybrid": 4.27}], "agreement": {"margin": 0.02, "all methods": {"on_each_member's_sign": {"agree": 4, "disagree": 0}, "on_each_pair's_order": {"agree": 5, "disagree": 0, "too_close_to_tell": 1}}, "PBEsol against r²SCAN+rVV10": {"on_each_member's_sign": {"agree": 4, "disagree": 0}, "on_each_pair's_order": {"agree": 5, "disagree": 0, "too_close_to_tell": 1}, "mean_difference": -0.425, "mean_absolute_difference_as_percent_of_the_mean_size": 15.9, "mean_absolute_difference_in_changes_between_members_as_percent_of_their_mean_size": 30.3}, "LDA against r²SCAN+rVV10": {"on_each_member's_sign": {"agree": 4, "disagree": 0}, "on_each_pair's_order": {"agree": 5, "disagree": 0, "too_close_to_tell": 1}, "mean_difference": -0.45, "mean_absolute_difference_as_percent_of_the_mean_size": 16.8, "mean_absolute_difference_in_changes_between_members_as_percent_of_their_mean_size": 71.2}, "HSE06 against r²SCAN+rVV10": {"on_each_member's_sign": {"agree": 4, "disagree": 0}, "on_each_pair's_order": {"agree": 5, "disagree": 0, "too_close_to_tell": 1}, "mean_difference": 1.17, "mean_absolute_difference_as_percent_of_the_mean_size": 43.8, "mean_absolute_difference_in_changes_between_members_as_percent_of_their_mean_size": 22.0}, "dielectric-dependent hybrid against r²SCAN+rVV10": {"on_each_member's_sign": {"agree": 4, "disagree": 0}, "on_each_pair's_order": {"agree": 5, "disagree": 0, "too_close_to_tell": 1}, "mean_difference": 1.11, "mean_absolute_difference_as_percent_of_the_mean_size": 41.5, "mean_absolute_difference_in_changes_between_members_as_percent_of_their_mean_size": 87.1}}}]}